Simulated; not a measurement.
{"series": "The residual resistivity of Al3Zr (D023) with defects, about 6 for each 100 of all the crystal's sites", "what_changes": "the defect", "about": "These values are gathered from the members' own records, and the series may have further members that aren't given here. A pair of members is compared in the methods that have both. The methods disagree on it if two put it in opposite orders, each by more than any stated margin, and it's otherwise too close to tell if one is within that margin. Signs are counted likewise. A percentage is null where the mean size is within the margin. Agreement between methods doesn't show that they're right.", "quantities": [{"quantity": "the residual resistivity, in µΩ·cm", "methods_and_checks": [{"for": ["Al on sites of Zr", "Cl on sites of Zr", "Zr on sites of Al", "vacancies on sites of Al", "vacancies on sites of Zr"], "about": "The Kubo–Greenwood formula on plane-wave DFT in VASP, with our own extrapolation from an added scattering rate η to none, in three random supercells of about 200 sites, with their atoms at rest after relaxations by a learned potential and then PBEsol. The cells' scatter leaves a value unsure by several per cent or more, in all the methods alike, so close members' order is unsure. We didn't calculate whether a crystal would hold so much disorder. We compared about 680 of our results with about 3 defects for each 100 sites, in PBEsol, with the dilute limit by another method and program, which they needn't match exactly. In hosts with ample carriers, about 530 defects with no spin gave a median of 0.99 times that limit, with four fifths between 0.78 and 1.22 times, and all between 0.3 and 2.5. Another 70 weak scatterers, whose limit is under 5 µΩ·cm, gave 0.8 to 2.3 times, and 34 that were run with spin 0.2 to 1.9. In semimetals and other hosts with few carriers, 46 gave 0.1 to 3.3 times. That leaves out the cases that we call unresolved and ten whose guests lay in another place, and no larger amount was compared. The functionals share these errors, so their spread is no bound on them. This method narrowly passed its lab check on crystals. r²SCAN (or PBEsol, for three with moments) was off by a factor of 1.32 on average, where our limit for passing is 1.35, against the measured residual resistivities of 21 crystals with 2 to 26% of vacancies or solutes. It gave 0.6 to 1.3 times the measured value, but 3.5 times for one nitride whose perfect crystal is unstable. It put in the right order all ten pairs that differ only in amount, and whose measured values differ by over 20%. None had interstitials or exchanged atoms, and none was of NiAl, TiN, Ru, Mo, Rh or Ir."}, {"for": ["C between the sites", "F between the sites", "N between the sites", "O between the sites"], "about": "The Kubo–Greenwood formula on plane-wave DFT in VASP, with our own extrapolation from an added scattering rate η to none, in three random supercells of about 200 sites, with their atoms at rest after relaxations by a learned potential and then PBEsol. That potential alone chose the place between the sites. The cells' scatter leaves a value unsure by several per cent or more, in all the methods alike, so close members' order is unsure. We didn't calculate whether a crystal would hold so much disorder. We compared about 680 of our results with about 3 defects for each 100 sites, in PBEsol, with the dilute limit by another method and program, which they needn't match exactly. In hosts with ample carriers, about 530 defects with no spin gave a median of 0.99 times that limit, with four fifths between 0.78 and 1.22 times, and all between 0.3 and 2.5. Another 70 weak scatterers, whose limit is under 5 µΩ·cm, gave 0.8 to 2.3 times, and 34 that were run with spin 0.2 to 1.9. In semimetals and other hosts with few carriers, 46 gave 0.1 to 3.3 times. That leaves out the cases that we call unresolved and ten whose guests lay in another place, and no larger amount was compared. The functionals share these errors, so their spread is no bound on them. This method narrowly passed its lab check on crystals. r²SCAN (or PBEsol, for three with moments) was off by a factor of 1.32 on average, where our limit for passing is 1.35, against the measured residual resistivities of 21 crystals with 2 to 26% of vacancies or solutes. It gave 0.6 to 1.3 times the measured value, but 3.5 times for one nitride whose perfect crystal is unstable. It put in the right order all ten pairs that differ only in amount, and whose measured values differ by over 20%. None had interstitials or exchanged atoms, and none was of NiAl, TiN, Ru, Mo, Rh or Ir."}], "members": [{"member": "Al on sites of Zr", "r²SCAN": 103.0, "PBEsol": 104.0, "LDA": 105.0}, {"member": "C between the sites", "r²SCAN": 44.0, "PBEsol": 43.0, "LDA": 43.1}, {"member": "Cl on sites of Zr", "note": "In the relaxation up to 16 of a cell's atoms on sites moved by over 0.6 Å, so many of its defects may have changed their form, and the name says only how they began.", "r²SCAN": 187.0, "PBEsol": 180.0, "LDA": 180.0}, {"member": "F between the sites", "r²SCAN": 92.0, "PBEsol": 93.2, "LDA": 93.5}, {"member": "N between the sites", "r²SCAN": 83.8, "PBEsol": 90.0, "LDA": 90.0}, {"member": "O between the sites", "r²SCAN": 142.0, "PBEsol": 140.0, "LDA": 140.0}, {"member": "Zr on sites of Al", "r²SCAN": 147.0, "PBEsol": 147.0, "LDA": 147.0}, {"member": "vacancies on sites of Al", "r²SCAN": 126.0, "PBEsol": 123.0, "LDA": 123.0}, {"member": "vacancies on sites of Zr", "r²SCAN": 145.0, "PBEsol": 145.0, "LDA": 145.0}], "agreement": {"margin": 2.0, "all methods": {"on_each_member's_sign": {"agree": 9, "disagree": 0}, "on_each_pair's_order": {"agree": 35, "disagree": 0, "too_close_to_tell": 1}}, "PBEsol against r²SCAN": {"on_each_member's_sign": {"agree": 9, "disagree": 0}, "on_each_pair's_order": {"agree": 35, "disagree": 0, "too_close_to_tell": 1}, "mean_difference": -0.511, "mean_absolute_difference_as_percent_of_the_mean_size": 2.0, "mean_absolute_difference_in_changes_between_members_as_percent_of_their_mean_size": 8.0}, "LDA against r²SCAN": {"on_each_member's_sign": {"agree": 9, "disagree": 0}, "on_each_pair's_order": {"agree": 35, "disagree": 0, "too_close_to_tell": 1}, "mean_difference": -0.356, "mean_absolute_difference_as_percent_of_the_mean_size": 2.1, "mean_absolute_difference_in_changes_between_members_as_percent_of_their_mean_size": 8.3}}}]}